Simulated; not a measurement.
{"formula": "CaFeCuC", "space_group": "P4/nmm", "property": "altermagnetism and spin splitting", "method": {"name": "r²SCAN", "program": "dft", "known_error": "Its classing of a given order agreed with a second analysis for all 137 antiferromagnets in our tests, so it is as sure as the calculated order and structure."}, "notes": ["In the calculated order, spins are opposed in all of the Fe–Fe pairs at 2.43 Å and in none at 3.43 Å. The real crystal's pattern can be another.", "The remaining notes are on the crystal's structure and ground state.", "r²SCAN puts the magnetic metals Cr, Fe and Co too low in energy beside many of their compounds, so one that has been made can seem unstable, most of all where that element is among its competing phases."], "caution": "The crystal's structure or ground state is in some doubt; see the notes after the results.", "values": {"is_altermagnet": false, "largest_spin_moment_within_a_sphere_μB": 0.9}, "structure": {"origin_choice": 2, "cell": {"a": 3.434, "c": 9.851}, "sites": [["Ca", "2c", 0.25, 0.25, 0.2471], ["Fe", "2a", 0.75, 0.25, 0], ["Cu", "2b", 0.75, 0.25, 0.5], ["C", "2c", 0.25, 0.25, 0.9148]], "relaxed_in": "r²SCAN", "starting_structure": "a calculated one from the Alexandria database"}, "ground_state": {"method": "r²SCAN", "program": "dft", "energy_above_hull_meV_per_atom": 204, "magnetic_order": "antiferromagnetic", "kind_of_order_is_decided_in_this_method": false}, "notes_on_the_results": {"notes": ["It isn't an altermagnet, since an inversion takes one spin's atoms to the other's, which makes the two spins' bands the same at every k-point. None of the orders that were searched is one.", "The remaining notes are on the crystal's structure and ground state.", "The magnetic order is undecided, since the lowest states are too close to rank with confidence. DFT often gives a metal weak moments that the real one lacks, so this one's may not be real."]}}